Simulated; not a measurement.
{"formula": "Ba4Pt3", "space_group": "I-43d", "property": "electric field gradients and quadrupole couplings", "method": {"name": "r²SCAN", "program": "dft", "known_error": "These runs use's own PAW data, which differ from the ground state's."}, "notes": ["The gradients are for atoms at rest. Vzz is the tensor's principal value of largest size. A coupling is the size of eQVzz/h, for the isotope's tabulated quadrupole moment Q (Stone, IAEA, INDC(NDS)-0833, 2021).", "Spin–orbit coupling is left out, which can move the gradients at and beside Pt. In our tests it moved some heavy elements' by next to nothing, and Bi's in Bi₂Se₃ by over half.", "We haven't compared a gradient at Pt with measurement, so the known error doesn't cover it."], "caution": "Some of these results are doubtful; see the notes after them.", "values": {"sites": {"Ba": {"Vzz_1e21_V_per_m2": -3.29, "asymmetry": 0.0, "isotope": "137Ba", "quadrupole_coupling_size_MHz": 18.7, "highest_NQR_line_MHz": 9.37}, "Pt": {"Vzz_1e21_V_per_m2": -9.54, "asymmetry": 0.0, "Vzz_axis": "along ⟨100⟩"}}}, "structure": {"cell": {"a": 9.666}, "sites": [["Ba", "16c", 0.0633, 0.0633, 0.0633], ["Pt", "12a", 0.375, 0, 0.25]], "relaxed_in": "r²SCAN", "starting_structure": "a guess, made by putting other elements into another crystal's structure, and relaxing or resizing it with learned potentials"}, "ground_state": {"method": "r²SCAN", "program": "dft", "energy_above_hull_meV_per_atom": 15, "magnetic_order": "none"}, "notes_on_the_results": {"notes": ["Among the atoms of Pt, Vzz lies along 3 different directions.", "By Löwdin's projections in the DFT code, Pt's d orbitals hold 9.24 electrons, and dxy + dx²−y² − (dxz + dyz)/2 − dz² is −0.04, with z along the axis of Vzz. These counts move charge from anions to cations, so they compare only between sites with like neighbours, and to about 0.03 electron. A positive imbalance makes Vzz more positive, but uneven p orbitals, which aren't counted, often outweigh it.", "The gradient at Pt is what is left of large parts that cancel.", "At Ba, a coarser mesh of k-points may change the gradient by up to a quarter, or by 0.04 × 10²¹ V/m² where it is small."]}, "run_times": {"this_property": ["r²SCAN single point with electric field gradients (14 atoms, 8×8×8 k-mesh): 46 s on 4 vCPUs (Intel Xeon).", "r²SCAN single point with electric field gradients on a coarser k-mesh as a check (14 atoms, 6×6×6 k-mesh): 22 s on 4 vCPUs (Intel Xeon).", "r²SCAN single point (14 atoms, 6×6×6 k-mesh): 68 s on 4 vCPUs (Intel Xeon).", "Together these used 9.1 vCPU-minutes."]}}